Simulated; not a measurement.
{"series": "Knocking atoms off bare Si(100), with buckled dimers (p(2×2)), then modified (added Cl: 2 in the cell, or 1.7 per nm²), along the normal", "what_changes": "the kicked atoms", "about": "These values are gathered from the members' own records, and the series may have further members that aren't given here. A pair of members is compared in the methods that have both. The methods disagree on it if two put it in opposite orders, each by more than any stated margin, and it's otherwise too close to tell if one is within that margin. Signs are counted likewise. A percentage is null where the mean size is within the margin. Agreement between methods doesn't show that they're right.", "quantities": [{"quantity": "the least kick that takes it off, in eV", "methods_and_checks": ["Molecular dynamics in r²SCAN in VASP, on few k-points, with each threshold found to within 3%. Where surfaces are compared, each has one site, chosen for its few bonds to the host, and beside a foreign atom if any is. It needn't be the easiest site. A group's atoms all get the same velocity, and the threshold for a recoil of just one of them could be quite different. A sample was searched again in other functionals. Three thresholds in r²SCAN were checked against electron-beam damage. A threshold's largest part is the energy to free an atom, which was checked by 24 elements' cohesive energies, without zero-point or spin–orbit terms. In r²SCAN those are a mean of 0.36 eV (6%) off, and the differences between elements 0.51 eV (25%), of which 94% have the right sign. The three thresholds meet the marks that were set beforehand, but those differences miss theirs, of 20%, so a comparison between elemental solids is rough."], "members": [{"member": "Cl from atom 72, with 1 bond to Si", "r²SCAN": 5.02}, {"member": "SiCl from atom 71, with 3 bonds to Si", "note": "After a weaker kick it comes back while moving fast sideways, and might then bounce off.", "r²SCAN": 8.98}]}, {"quantity": "the frozen removal energy, in eV", "methods_and_checks": ["In VASP, on few k-points. The energy to take the kicked atoms far away with every atom frozen, theirs and the slab's, as single points on the r²SCAN structure. The slab and the free atoms are each neutral, and each the lowest that a few starting spins led to. The other methods start from r²SCAN's electronic states, and only rVV10 has long-range dispersion. Nothing relaxes, so it's more than a desorption energy. It can't be measured."], "members": [{"member": "Cl from atom 72, with 1 bond to Si", "r²SCAN": 4.09, "r²SCAN+rVV10": 4.18, "PBEsol": 4.35, "RPBE": 3.86, "HSE06": 4.12}, {"member": "SiCl from atom 71, with 3 bonds to Si", "r²SCAN": 6.02, "r²SCAN+rVV10": 6.24, "PBEsol": 5.87, "RPBE": 5.16, "HSE06": 6.2}], "agreement": {"margin": 0.1, "all methods": {"on_each_member's_sign": {"agree": 2, "disagree": 0}, "on_each_pair's_order": {"agree": 1, "disagree": 0}}, "r²SCAN+rVV10 against r²SCAN": {"on_each_member's_sign": {"agree": 2, "disagree": 0}, "on_each_pair's_order": {"agree": 1, "disagree": 0}, "mean_difference": 0.155, "mean_absolute_difference_as_percent_of_the_mean_size": 3.1, "mean_absolute_difference_in_changes_between_members_as_percent_of_their_mean_size": 6.7}, "PBEsol against r²SCAN": {"on_each_member's_sign": {"agree": 2, "disagree": 0}, "on_each_pair's_order": {"agree": 1, "disagree": 0}, "mean_difference": 0.055, "mean_absolute_difference_as_percent_of_the_mean_size": 4.1, "mean_absolute_difference_in_changes_between_members_as_percent_of_their_mean_size": 21.2}, "RPBE against r²SCAN": {"on_each_member's_sign": {"agree": 2, "disagree": 0}, "on_each_pair's_order": {"agree": 1, "disagree": 0}, "mean_difference": -0.545, "mean_absolute_difference_as_percent_of_the_mean_size": 10.8, "mean_absolute_difference_in_changes_between_members_as_percent_of_their_mean_size": 32.6}, "HSE06 against r²SCAN": {"on_each_member's_sign": {"agree": 2, "disagree": 0}, "on_each_pair's_order": {"agree": 1, "disagree": 0}, "mean_difference": 0.105, "mean_absolute_difference_as_percent_of_the_mean_size": 2.1, "mean_absolute_difference_in_changes_between_members_as_percent_of_their_mean_size": 7.8}}}]}